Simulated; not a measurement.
{"formula": "CdZn7Se8", "space_group": "F-43m", "property": "core-level binding energy in X-ray photoemission", "of": {"line": "Cd 3d5/2"}, "method": {"name": "HSE06 without the valence electrons' spin–orbit coupling, with a core electron taken out of one atom in a supercell of 64 atoms, and the valence electrons relaxed (ΔSCF)", "program": "dft", "known_error": "In our tests without moments, this calculation in HSE06 put 15 measured lines of elements past Ti too low by 0.4 to 2.8 eV, so only differences between one element's crystals should be set against measurements."}, "notes": ["The hole leaves the supercell charged. The DFT code adds 0.28 eV for its periodic images, with the electrons' permittivity of 6.4 that it gives in r²SCAN.", "Counted from the valence band's top, an energy tells as much of that top as of the atom's charge, and a spectrum that is counted from the Fermi level would lie higher.", "The energies are the calculation's own, with no measured line to set their scale. In the supercell, the DFT code's search for a lower state of the electrons was off. Satellites, vibrations and surfaces are left out.", "The remaining notes are on the crystal's structure and ground state.", "The gap in r²SCAN is typically 20 to 30% too narrow, by our tests."], "structure": {"cell": {"a": 11.452}, "sites": [["Cd", "4a", 0, 0, 0], ["Zn", "4b", 0.5, 0.5, 0.5], ["Zn", "24g", 0.0007, 0.25, 0.25], ["Se", "16e", 0.3749, 0.3749, 0.3749], ["Se", "16e", 0.8692, 0.8692, 0.8692]], "relaxed_in": "r²SCAN", "starting_structure": "an ordered model of a disordered alloy, made by putting other elements into a structure from the Materials Project or the Crystallography Open Database and relaxing it with the learned potential PET-OMat"}, "values": {"binding_energy_from_the_valence_band_top_eV": 401.63, "counted_from": "the valence band's top"}, "ground_state": {"method": "r²SCAN", "program": "dft", "energy_above_hull_meV_per_atom": 12, "magnetic_order": "none"}, "notes_on_the_results": {"notes": ["The same calculation in plain r²SCAN gives 404.25 eV. Part of that difference is the core's own, and alike in all of the element's crystals."]}, "run_times": {"this_property": ["HSE06 single point (16 atoms, 32 k-points): 44 s on 16 vCPUs (AMD EPYC).", "r²SCAN DFPT permittivity and Born charges with their ground state (16 atoms, 4×4×4 k-mesh, further k-points of its own for the field's response): 34 s on 16 vCPUs (AMD EPYC).", "pydefect, image-charge correction: 2 s on 4 vCPUs (AMD EPYC).", "HSE06 ΔSCF core-level binding energy from a ground state and a spin-polarised core-hole run (64 atoms, 2×2×2 k-mesh): 47 min on 32 vCPUs (Intel Xeon).", "r²SCAN single point (16 atoms, 32 k-points): 8 s on 4 vCPUs (AMD EPYC).", "r²SCAN ΔSCF core-level binding energy from a ground state and a spin-polarised core-hole run (64 atoms, 2×2×2 k-mesh): 2.1 min on 16 vCPUs (AMD EPYC).", "Together these used 26 vCPU-hours."]}}